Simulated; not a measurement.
{"formula": "CaCO3", "space_group": "C2/c", "property": "refractive index and optical absorption", "method": {"name": "r²SCAN by independent particles, moved to HSE06's gap, without excitons, local fields, phonons or spin–orbit coupling", "program": "dft", "known_error": "In our tests on 54 crystals with direct gaps over 1.2 eV, it missed the refractive index measured below the gap by 3% on average, while Abbe numbers were about a quarter too high, and absorption near the edge was often only half the measured."}, "notes": ["Local fields, which are strong in a molecule or a molecular ion, would lower the index most along its bonds, and can halve the birefringence, though they hardly changed a carbonate's.", "The onsets share the error of HSE06's gap. In our tests on 19 crystals other than halides to which it gave over 6 eV, HSE06 missed the measured gap, mostly an edge of absorption, by 0.65 eV on average, and was usually too narrow.", "The remaining notes are on the crystal's structure and ground state.", "The gap in r²SCAN is typically 20 to 30% too narrow, by our tests."], "values": {"refractive_index_at_long_wavelengths": 1.61, "electronic_permittivity": 2.6, "refractive_index_at_589_nm": 1.63, "refractive_index_at_589_nm_by_polarisation": {"at 4° from a": 1.59, "along b": 1.59, "nearly perpendicular to the ab plane": 1.69}, "birefringence_at_long_wavelengths": 0.099, "birefringence_at_589_nm": 0.103, "abbe_number": 64, "onset_of_direct_absorption_at_1_per_μm_eV": 7.33, "onset_above_band_gap_eV": 0.26, "onset_of_direct_absorption_at_10_per_μm_eV": 8.34, "direct_absorption_at_589_nm_per_μm": 0, "efficiency_of_an_ideal_solar_cell_0.5_μm_thick_by_direct_absorption_percent": 0.0}, "measured": ["Measured on CaCO3 (calcite, R-3c): electronic permittivity 2.683 (in the basal plane, extrapolated from visible refractive index, refractive index dispersion).", "Measured on CaCO3 (calcite, R-3c): electronic permittivity 2.182 (along c, extrapolated from visible refractive index, refractive index dispersion).", "Measured on CaCO3 (calcite): refractive index 1.658 (at 589 nm, one index of a birefringent crystal).", "Measured on CaCO3 (phase not stated): refractive index 1.658 (single crystal, at 589 nm, in the basal plane, uniaxial negative polymorph).", "Measured on CaCO3 (hexagonal): refractive index 1.6584 (single crystal, at 589 nm, in the basal plane, 298 K).", "Measured on CaCO3 (calcite, R-3c): size of the birefringence 0.164 (single crystal, at 1000 nm).", "Measured on CaCO3 (calcite, R-3c): size of the birefringence 0.172 (at 589 nm).", "Measured on CaCO3 (R-3c): size of the birefringence 0.172 (chalk pigment)."], "structure": {"cell": {"a": 12.323, "b": 7.181, "c": 9.389, "beta": 115.38}, "sites": [["Ca", "4c", 0.25, 0.25, 0], ["Ca", "8f", 0.0745, 0.2276, 0.4989], ["C", "4e", 0, 0.549, 0.25], ["C", "8f", 0.1907, 0.1026, 0.2658], ["O", "4e", 0, 0.37, 0.25], ["O", "8f", 0.0452, 0.3643, 0.8831], ["O", "8f", 0.1003, 0.0555, 0.1386], ["O", "8f", 0.1984, 0.0601, 0.4032], ["O", "8f", 0.2237, 0.3047, 0.7437]], "relaxed_in": "r²SCAN", "starting_structure": "a calculated one from the Materials Project"}, "ground_state": {"method": "r²SCAN", "program": "dft", "energy_above_hull_meV_per_atom": 7, "magnetic_order": "none"}, "notes_on_the_results": {"notes": ["Every transition is moved up by 1.27 eV, which makes the least direct gap 7.11 eV, as in HSE06. The band gap in HSE06 is 7.07 eV, and without phonons nothing is absorbed between the two.", "The transition across r²SCAN's least direct gap, at Γ, is forbidden or nearly so: its Kane energy 2|p|²/m is under 0.01 eV. The first transition at that point whose mean Kane energy is 1 eV or more lies 1.14 eV higher.", "Some polarisation reaches 1 per μm at 7.26 eV, and at 7.50 eV all of them do, a spread of 0.24 eV. The first polarisation lies at 11° from c and the last at 6° from a, 70° apart.", "Up to 14 eV, the mean ε₂, smoothed, has peaks of 5.2 at 9.1 eV, 2.3 at 10.8 eV and 2.2 at 12.7 eV.", "The remaining notes are on the crystal's structure and ground state.", "The crystal lies 7 meV per atom above another structure of this formula, a measured one (COD 9000965) in space group R-3c."]}, "run_times": {"this_property": ["HSE06 single point with band energies (30 atoms, 16 k-points, bands at 4 k-points): 27 s on 16 vCPUs (AMD EPYC).", "r²SCAN single point with independent-particle optics, 2 runs (30 atoms, 48 k-points): 15 s (1 k-point for the optics, 89 empty bands) and 3.1 min (119 empty bands) on 16 vCPUs (AMD EPYC).", "Together these used 60 vCPU-minutes."]}}